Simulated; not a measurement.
{"formula": "BiAsO3", "space_group": "P2_1/c", "property": "lattice thermal conductivity", "of": {"temperature_K": 600}, "method": {"name": "the phonons' Boltzmann equation with three-phonon, four-phonon and isotope scattering, and wave-like tunnelling between branches, on forces from r²SCAN+rVV10", "program": "The DFT code, phono3py 4.13 and FourPhonon 1.3, with our own scripts for the force constants", "known_error": "Our test against measurement left out runs that failed such a check."}, "notes": ["The crystal is taken as perfectly ordered, and any mixing of its elements on one kind of site, as in a solid solution, would usually lower the conductivity, and greatly if their masses differ widely.", "Wavevectors q are in the reciprocal axes of the conventional cell.", "The vibrations are calculated without spin–orbit coupling, which can shift them with such heavy atoms.", "The remaining notes are on the crystal's structure and ground state.", "Without spin–orbit coupling, a wide gap in r²SCAN+rVV10 of an oxide of Bi is typically within about 10% of the measured edge of absorption.", "With spin–orbit coupling a gap in r²SCAN+rVV10 is usually too narrow, so it needn't be nearer the real one than the gap without."], "caution": "Some of these results are doubtful; see the notes after them.", "values": {"conductivity_W_per_m_K": null}, "structure": {"cell": {"a": 4.479, "b": 12.333, "c": 6.717, "beta": 126.4}, "sites": [["Bi", "4e", 0.195, 0.1465, 0.1725], ["As", "4e", 0.2698, 0.0793, 0.727], ["O", "4e", 0.0474, 0.5736, 0.6963], ["O", "4e", 0.0908, 0.1907, 0.5185], ["O", "4e", 0.3999, 0.6504, 0.494]], "relaxed_in": "r²SCAN+rVV10", "starting_structure": "a calculated one from the Alexandria database"}, "ground_state": {"method": "r²SCAN+rVV10", "program": "dft", "energy_above_hull_meV_per_atom": 0, "magnetic_order": "none"}, "notes_on_the_results": {"notes": ["The conductivity isn't settled, since much of the heat would pass by tunnelling between modes, which this method overestimates in a crystal of weakly bound layers, chains or molecules.", "The solution itself came to 1.14 W/(m K), as a mean over directions. That and the figures below may be far off, and count as no values. The force constants were fitted to the forces in 70 randomly displaced supercells, with Born charges found by perturbation theory with r²SCAN.", "By direction, the solution came to 1.47 W/(m K) along a, 0.93 along b and 1.35 along c, and its principal values are 0.93, 0.97 and 1.54. The lowest lies along b. The lowest isn't settled, since much of it is tunnelling between modes, which this method overestimates across weakly bound layers or chains.", "The heat capacity is 2.60 MJ/(m³ K). In displacements as large as classical thermal motion's, the cubic forces are 21% of the harmonic ones. The strongest bonds set that figure, which says little of a loosely held atom. Over all the modes, most of which carry little heat, the phonons' widths are on average 7.1% of their frequencies. Four-phonon collisions make 24% of the scattering of those that carry the heat.", "Half of the heat is carried by phonons below 41 cm⁻¹, and nine tenths below 197, in a spectrum that reaches 749 and whose widest gap runs from 541 to 595. Half is carried by free paths of over 5.1 nm, in modes that hold 1.2% of the heat capacity. Half is carried by phonons that are faster than 1.7 km/s, and half by those that live longer than 3.1 ps. These medians follow whichever modes still carry the heat, so more scattering can raise them.", "By frequency, in steps of 50 cm⁻¹ from zero, the shares of the heat are 60, 20, 4, 7, 0, 1, 1, 1 and 2%, with 5% above 450. By branch, counted from the lowest at each wavevector, the first 6 carry 17, 22, 17, 6, 5 and 3%, and the other 54 together 31%.", "These are the 8 modes with the largest shares of the heat on this mesh of 385 wavevectors, each with its number of equivalent wavevectors, its frequency, speed and lifetime, and their joint share: branch 2 at q = (1/11, 1/5, 0), ×4, 21 cm⁻¹, 2.0 km/s, 18 ps, 2.3%; branch 2 at q = (1/11, 0, 0), ×2, 18 cm⁻¹, 2.1 km/s, 27 ps, 2.2%; branch 3 at q = (1/11, 0, −1/7), ×2, 29 cm⁻¹, 3.5 km/s, 8.7 ps, 2.0%; branch 3 at q = (1/11, 1/5, −1/7), ×4, 33 cm⁻¹, 3.3 km/s, 6.2 ps, 2.0%; branch 3 at q = (0, 0, 1/7), ×2, 29 cm⁻¹, 3.1 km/s, 10 ps, 1.9%; branch 2 at q = (1/11, 0, −1/7), ×2, 17 cm⁻¹, 2.1 km/s, 22 ps, 1.8%; branch 2 at q = (1/11, 1/5, −1/7), ×4, 20 cm⁻¹, 2.1 km/s, 14 ps, 1.8%; branch 3 at q = (1/11, 1/5, 0), ×4, 29 cm⁻¹, 2.7 km/s, 7.4 ps, 1.7%. The modes nearest Γ also stand for the longer waves that the mesh misses, so their shares, and those of the lowest frequencies, depend on the mesh. The four-phonon rates are sampled at random, so the lifetime and share of a mode that is scattered mostly that way can be far off.", "It would be 25% higher without four-phonon scattering, the same with one isotope of each element, and the same by relaxation times, which treat every collision as resisting the flow. Tunnelling between modes gives 33% of it, or 0.38 W/(m K), which is left out of the shares of the heat above. Our own correction for the longest sound waves, which phono3py's mesh samples poorly, gives 9% of the conductivity. In grains of 100 nm, whose walls scatter every phonon, it is 1.05 W/(m K), or 92% as much. That includes 0.38 W/(m K) of tunnelling, which was calculated again with the walls' scattering added to the modes' widths. Of the heat in those grains, tunnelling aside, half is carried below 46 cm⁻¹ and nine tenths below 269, and the lowest three branches carry 50%. Tunnelling isn't calculated again for the mean values without four-phonon scattering and with one isotope of each element, but is held at 0.38 W/(m K).", "By the fitted force constants, the lowest optical mode at Γ is 38 cm⁻¹, with 57% of its kinetic energy on Bi, 25% on As and 18% on O; and the lowest mode of the waves that double the cell, at q = (0, 1/2, 0), is 22 cm⁻¹, with 62% of its kinetic energy on Bi, 23% on As and 15% on O. Under 40 cm⁻¹ the fit can be off by tens of cm⁻¹, and can hide a weak instability. A mode can be low because its atoms are heavy, so these shares needn't show which atom is held most loosely.", "At 600 K its phonons are strongly damped. Heat then also shifts their frequencies, which is left out, and can change the value by a third or more.", "A separate calculation of its harmonic spectrum, by frozen waves, found no imaginary mode at its own wavevectors."]}, "run_times": {"this_property": ["Drawing of randomly displaced supercells: 2 s on 4 vCPUs (AMD EPYC).", "r²SCAN+rVV10 single point, 72 runs: from 8 s (60 atoms, 4 k-points) to 37 s (100 atoms, 2×2×2 k-mesh) on 16 vCPUs (AMD EPYC), summing to 18 min.", "r²SCAN+rVV10 single point, 2 runs (60 atoms, 3 k-points): 17 to 18 s each on 4 vCPUs (AMD EPYC).", "r²SCAN DFPT permittivity and Born charges with their ground state (20 atoms, 30 k-points, further k-points of its own for the field's response): 19 s on 16 vCPUs (AMD EPYC).", "phono3py and FourPhonon, phonon Boltzmann transport with three-phonon scattering and randomly sampled four-phonon processes, after a fit of force constants to given forces (20 atoms, 385 three-phonon q-points): 6.9 min on 16 vCPUs (Intel Xeon).", "Together these used 6.6 vCPU-hours."]}}